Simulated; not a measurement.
{"formula": "Ba3Lu2O6", "space_group": "I4/mmm", "property": "relaxed structure and formation energy", "method": {"name": "r²SCAN", "program": "dft", "known_error": "On oxides and halides in our tests, it missed measured formation enthalpies by 0.07 eV per atom and volumes by 1% on average. Its competing phases and elements may have used any of our builds. Put on one zero, their energies agreed within 0.13 meV per atom in nine of ten, but about one magnetic run in fifty ended in another state."}, "notes": ["A learned potential took the relaxation's first steps, and DFT finished it. No distortion of lower symmetry was looked for, except any that an order of spins or orbitals brings, so the crystal may be unstable against one.", "The hull is built from a list of measured and predicted phases of these elements, in the same method. Most of those were relaxed by a learned potential and then loosely by DFT, which in a few left the potential's cell as it was.", "A label such as Ba1 counts that element's sites, in the structure's order.", "The formation energy is relative to bcc Ba, hcp Lu (ferromagnetic in r²SCAN, unlike the real metal; the moments lower that metal by about 25 meV per Lu atom) and O₂ molecules.", "Our list of phases has no other structure of this formula, so none was compared.", "The gap in r²SCAN is typically 20 to 30% too narrow, by our tests."], "structure": {"cell": {"a": 4.296, "c": 21.443}, "sites": [["Ba", "2a", 0, 0, 0], ["Ba", "4e", 0, 0, 0.1825], ["Lu", "4e", 0, 0, 0.3982], ["O", "4e", 0, 0, 0.3021], ["O", "8g", 0, 0.5, 0.0838]], "relaxed_in": "r²SCAN", "before_relaxation": {"source": "a calculated one, made by putting other elements into a structure from the Materials Project or the Crystallography Open Database and relaxing it with the learned potential PET-OMat", "space_group": "I4/mmm", "cell": {"a": 4.317, "c": 21.67}, "sites": [["Ba", "2a", 0, 0, 0], ["Ba", "4e", 0, 0, 0.1825], ["Lu", "4e", 0, 0, 0.3985], ["O", "4e", 0, 0, 0.3031], ["O", "8g", 0, 0.5, 0.0839]]}}, "values": {"formation_energy_eV_per_atom": -3.272, "energy_above_hull_meV_per_atom": 16, "cohesive_energy_eV_per_atom": 6.16, "band_gap_eV": 2.75, "gap_is_direct": false, "least_direct_gap_eV": 2.88, "density_g_per_cm3": 7.2, "volume_Å3_per_atom": 17.99, "magnetic_order": "none", "dimensions_of_bonding": 3, "is_polar": false, "nearest_neighbours_Å": {"Lu–O": 2.06, "Ba–O": 2.57}, "neighbours": {"Ba1": "8 O at 2.80 Å [BaO₈ cube]", "Ba2": "9 O (1 at 2.57, 4 at 3.02 and 4 at 3.06 Å)", "Lu": "5 O (1 at 2.06 and 4 at 2.18 Å) [LuO₅ square pyramid]", "O1": "1 Lu at 2.06 Å and 5 Ba (1 at 2.57 and 4 at 3.06 Å)", "O2": "2 Lu at 2.18 Å (160° apart) and 4 Ba (2 at 2.80 and 2 at 3.02 Å)"}, "shortest_distances_of_other_pairs_Å": {"Ba–Lu": 3.5, "Ba–Ba": 3.91}, "lowest_mixture_of_other_formulas": [{"formula": "Ba3Lu4O9", "space_group": "R3", "share_of_atoms": 0.727, "formation_energy_eV_per_atom": -3.486, "structure_is_from": "the Materials Project"}, {"formula": "BaO", "space_group": "Fm-3m", "share_of_atoms": 0.273, "formation_energy_eV_per_atom": -2.759, "structure_is_from": "the Materials Project"}], "energy_above_that_mixture_meV_per_atom": 16}, "notes_on_the_results": {"notes": ["Through its 8 O, Ba1 shares faces with 2 Ba, edges with 4 Ba and 8 Lu, and corners with 8 Ba. Through its 9 O, Ba2 shares faces with 5 Ba and 4 Lu, edges with 4 Ba, and corners with 8 Ba and 1 Lu. Through its 5 O, Lu shares faces with 4 Ba, edges with 4 Ba, and corners with 1 Ba and 4 Lu (Lu–O–Lu 160°).", "No moments survive from a start with parallel spins.", "The band gap is indirect, from the zone-boundary point k = (0, 0, 1) to the zone-boundary point k = (0.5, 0.5, 0). The least direct gap lies at the zone-boundary point k = (0.5, 0.5, 0). Here k is in the reciprocal axes of the conventional cell."]}, "run_times": {"relaxation_and_ground_state": ["r²SCAN single point, 2 runs (11 atoms): 5 s (64 k-points, spin-polarised) and 17 s (243 k-points) on 4 vCPUs.", "r²SCAN relaxation (11 atoms, 64 k-points, 7 steps): 13 s on 4 vCPUs (Intel Xeon 6975P-C).", "r²SCAN single point with band energies, 2 runs (11 atoms, 64 k-points): 8 s (bands at 16 k-points) and 11 s (bands at 48 k-points) on 4 vCPUs (Intel Xeon 6975P-C).", "Together these used 3.6 vCPU-minutes."]}}